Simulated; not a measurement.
{"formula": "Ba3Ga2Al4", "space_group": "P-6m2", "property": "magnetic ground state among collinear orders", "method": {"name": "r²SCAN", "program": "dft", "known_error": "On metals with no moment on V to Ni or in an f shell in our tests, it told rightly whether a magnet has a net moment or is an antiferromagnet in 4 of 7, gave moments to 7 of 18 that have no magnetic order, and made weak magnets' moments several times too large. Its competing phases and elements may have used any of our builds. Put on one zero, their energies agreed within 0.13 meV per atom in nine of ten, but about one magnetic run in fifty ended in another state."}, "notes": ["The moments are spins alone, and a site's is that within a sphere whose radius is about 0.4 of its atom's shortest bond.", "A label such as Ga1 counts that element's sites, in the structure's order.", "The polarisation is averaged over about 0.1 eV."], "caution": "Some of these results are doubtful; see the notes after them.", "structure": {"cell": {"a": 4.53, "c": 30.896}, "sites": [["Ba", "2g", 0, 0, 0.0809], ["Ba", "2g", 0, 0, 0.2503], ["Ba", "2g", 0, 0, 0.4154], ["Ga", "1c", "1/3", "2/3", 0], ["Ga", "1e", "2/3", "1/3", 0], ["Ga", "2h", "1/3", "2/3", 0.3329], ["Al", "1d", "1/3", "2/3", 0.5], ["Al", "1f", "2/3", "1/3", 0.5], ["Al", "2h", "1/3", "2/3", 0.1657], ["Al", "2i", "2/3", "1/3", 0.1657], ["Al", "2i", "2/3", "1/3", 0.3329]], "relaxed_in": "r²SCAN", "starting_structure": "a calculated one from the Alexandria database"}, "values": {"magnetic_order": "ferrimagnetic", "kind_of_order_is_decided_in_this_method": false, "net_moment_μB_per_formula_unit": 0.09, "magnetisation_T": 0.004, "site_moments_μB": {"Ga1": -0.07, "Ga2": 0.07, "Ga3": -0.07, "Al1": -0.07, "Al2": 0.07, "Al3": -0.07, "Al4": 0.07, "Al5": 0.07}, "spin_polarisation_at_fermi_level_percent": 19, "list_of_orders": [{"order": "weak moments", "energy_meV_per_magnetic_atom": 0}, {"order": "no moments", "energy_meV_per_magnetic_atom": 6.0}]}, "ground_state": {"method": "r²SCAN", "program": "dft", "energy_above_hull_meV_per_atom": 31}, "notes_on_the_results": {"notes": ["By their coarse meshes of k-points, the list's energies can be several meV off.", "The magnetic order is undecided, since a rougher run with opposed spins, which are slight within the atomic spheres, ended near or below parallel spins and wasn't followed up. The values are for the lowest of the other states. Spins are opposed in all of the Al1–Al2 pairs at 2.62 Å and in all of the Al3–Al4 pairs at 2.62 Å. DFT often gives a metal weak moments that the real one lacks, so this one's may not be real.", "No state is clearly lower than this one, of those found from seven collinear starts. The list's distances and energies, per Ga or Al atom, are from rougher runs with fewer k-points, on the structure relaxed from parallel spins. With the two compared states relaxed and with the full k-points, the best other state whose large spins aren't parallel, which has no moments, lies 7.0 meV per Ga or Al atom higher. One rougher run, whose opposed spins are slight within the atomic spheres, ended 0.1 meV per Ga or Al atom above parallel spins, and isn't counted among the other states. So parallel spins may lead by less or not at all."]}}